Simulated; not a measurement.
{"formula": "CaTi8Se16", "space_group": "P-3m1", "property": "band gap", "method": {"name": "HSE06, without phonons or spin–orbit coupling", "program": "dft", "known_error": "In our tests HSE06 closed several narrow gaps, of up to 0.3 eV, and an optical one of 0.75 eV. A zero can also be false where the real crystal has a lower symmetry."}, "notes": ["The calculation keeps the crystal's symmetry, so it could miss a gap that needs orbitals or charges to order, or atoms to pair."], "structure": {"cell": {"a": 7.122, "c": 13.096}, "sites": [["Ca", "1a", 0, 0, 0], ["Ti", "2c", 0, 0, 0.2727], ["Ti", "6i", 0.4972, 0.5028, 0.2706], ["Se", "2d", "1/3", "2/3", 0.1512], ["Se", "2d", "1/3", "2/3", 0.6175], ["Se", "6i", 0.1667, 0.8333, 0.3857], ["Se", "6i", 0.1686, 0.8314, 0.8473]], "relaxed_in": "r²SCAN+rVV10", "starting_structure": "a guess, made by putting other elements into another crystal's structure, and relaxing or resizing it with learned potentials"}, "values": {"band_gap_eV": 0.0}, "ground_state": {"method": "r²SCAN+rVV10", "program": "dft", "energy_above_hull_meV_per_atom": 10, "band_gap_eV": 0.0, "magnetic_order": "none"}, "run_times": {"this_property": ["HSE06 single point with band energies (25 atoms, 36 k-points, bands at 6 k-points): 2.3 min on 32 vCPUs (Intel Xeon).", "HSE06 single point (25 atoms, 36 k-points): 75 s on 16 vCPUs (Intel Xeon).", "Together these used 95 vCPU-minutes."]}}